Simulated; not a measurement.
{"formula": "Ag3F4", "space_group": "I4/mmm", "property": "magnetic ground state among collinear orders", "method": {"name": "r²SCAN", "program": "dft", "known_error": "On oxides and halides that come out as metals without a U in our tests, it told rightly whether a magnet has a net moment or is an antiferromagnet in 25 of 44, and gave moments to 32 of 38 that have no magnetic order. Its competing phases and elements may have used any of our builds. Put on one zero, their energies agreed within 0.13 meV per atom in nine of ten, but about one magnetic run in fifty ended in another state."}, "notes": ["The moments are spins alone, and a site's is that within a sphere whose radius is about 0.4 of its atom's shortest bond.", "A label such as Ag1 counts that element's sites, in the structure's order.", "Without a U, r²SCAN can turn an insulating oxide or halide with moments into a metal.", "r²SCAN can give a metal moments that are too large, or that the real one lacks, and can choose the wrong order."], "caution": "Some of these results are doubtful; see the notes after them.", "values": {"magnetic_order": "ferromagnetic", "kind_of_order_is_decided_in_this_method": false, "net_moment_μB_per_formula_unit": 0.98, "magnetisation_T": 0.11, "site_moments_μB": {"Ag1": 0.17, "Ag2": 0.23, "F1": 0.11, "F2": 0.07}, "spin_polarisation_at_fermi_level_percent": -71, "list_of_orders": [{"order": "no moments", "energy_meV_per_magnetic_atom": -0.2}, {"order": "parallel spins", "energy_meV_per_magnetic_atom": 0}, {"order": "parallel spins (0.1 μB on Ag)", "energy_meV_per_magnetic_atom": 0.7}]}, "structure": {"cell": {"a": 4.75, "c": 9.204}, "sites": [["Ag", "2a", 0, 0, 0], ["Ag", "4d", 0, 0.5, 0.25], ["F", "4c", 0, 0.5, 0], ["F", "4e", 0, 0, 0.2601]], "relaxed_in": "r²SCAN", "starting_structure": "a calculated one from the Alexandria database"}, "ground_state": {"method": "r²SCAN", "program": "dft", "energy_above_hull_meV_per_atom": 61}, "notes_on_the_results": {"notes": ["By their coarse meshes of k-points, the list's energies can be several meV off.", "The polarisation is averaged over about 0.1 eV, and is negative since it favours the minority spin.", "The crystal lies 61 meV per atom above another structure of this formula, one built by analogy with a form of ErAg₅F₈, in space group I-42d.", "The magnetic order is undecided, since the lowest states are too close to rank with confidence. One of them has a net moment of 0.3 μB per formula unit, and the values are for another. The pairs that F bridges at over 140° are Ag–F–Ag at 4.60 Å (180°) and 4.75 Å (176 to 180°).", "This is the lowest state found from ten collinear starts. The list's distances and energies, per Ag, are from rougher runs with fewer k-points, on the structure relaxed from parallel spins. With the two compared states relaxed and with the full k-points, the best other state lies 3.2 meV per Ag higher.", "The Ag ions lie on a symmetry axis and, by a rough count from the net moment, may have their d level partly filled, and no run started from a Jahn–Teller distortion that alternates from ion to ion. So r²SCAN could have missed a gap that needs such a distortion, or an order of the orbitals or charges.", "The majority spin has a gap of 1.11 eV, with the Fermi level within 0.05 eV of its lower edge."]}}